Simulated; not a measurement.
{"material": "amorphous SiO₂/largely crystalline HfO₂ with an oxide layer of 50% Ba and 50% Mg", "family": "dipole layers between amorphous silica and largely crystalline hafnia", "design": {"dopant": "Ba", "codopant": "Mg", "share": 50}, "added_cations_1e14_per_cm2": {"Ba": 3.63, "Mg": 3.63}, "method": "Learned potentials made this structure. NEP89 quenched the two films, and PET-MAD relaxed them, and then, with every mass set to 25 u, melted the middle of the stack at 5000 K, held it at 3200 K for 4.5 ps, cooled it to 1400 K in 9 ps and then to 100 K, and relaxed it. r²SCAN at 500 eV (PAW, Γ point, dipole correction) then relaxed it for up to 12 steps, towards 0.12 eV/Å. Atoms tagged 0 stayed where the potentials put them, and those tagged 2 moved as one body. The undoped stacks' and crystalline oxides' values were calculated beforehand in the DFT code, with the same PAW files. A threshold shift is the vacuum step of a blank, which is the same stack with a layer of HfO₂, less this stack's.", "check_against_measurements": "This method missed its check: for six elements, differences between mean shifts were 0.32 V off, where 0.25 was allowed and predicting no change gives 0.44. That supports a large change's direction, and not its size. The other quantities are unchecked. No measured shift was compared for Ba.", "limits": "There is no silicon channel, gate metal or fixed charge, and the layer was put at the interface by hand. The potentials have no explicit long-range electrostatics. PET-MAD's energies favour large dipoles more than r²SCAN's do, so it probably exaggerates differences between layers. The slab's free faces can set its gap. The melt's height is fixed by an assumed volume for each oxide, which the added thickness mostly repeats.", "note": "This is one small glass. Its step scatters from glass to glass by 0.6 to 1.2 V, depending on the layer, so only the mean of many is a prediction. A state's shares are as the DFT code divides it among the atoms, and another division would give other shares.", "zero_of_the_shifts": "The blank only adds HfO₂ to HfO₂, which should shift nothing, yet its vacuum step lies 0.26 ± 0.05 V from that of the stack with no layer, for an unknown cause. So the zero of these shifts is unsure by about that much, and those from the blank were mostly more negative than the measured ones.", "threshold_shift_of_all_cells_V": {"mean": -0.983, "standard_error": 0.074, "cells": 128, "mean_from_the_stack_with_no_layer": -0.718}, "r2SCAN": {"vacuum_step_hafnia_less_silica_eV": 1.464, "slab_gap_eV": 2.888, "highest_filled_state_shares": {"Si": 0.0, "O": 0.95, "Hf": 0.05, "Mg": 0.0, "Ba": 0.0}, "lowest_empty_state_shares": {"Si": 0.18, "O": 0.67, "Hf": 0.0, "Mg": 0.02, "Ba": 0.12}, "threshold_shift_V": -3.606, "largest_force_left_eV_per_angstrom": 0.976, "dopants": {"Ba": {"effective_coordination_number": 5.1, "oxygen_bond_angstrom": 2.698, "share_of_its_oxygens_on_Si": 0.68, "share_of_its_oxygens_on_Hf": 0.53}, "Mg": {"effective_coordination_number": 3.85, "oxygen_bond_angstrom": 1.977, "share_of_its_oxygens_on_Si": 0.5, "share_of_its_oxygens_on_Hf": 0.57}}, "Si_O_Si_bridges": 41, "oxygens_on_one_Si": 14, "O_O_bonds": 0}, "structure_from_the_learned_potentials": {"cell_angstrom": [10.5, 10.5, 29.0], "elements": "Si Si O O O Si O Si Si O O Si O O Si O O O O O O Si O O Si Si Si Si O O O Si O O O O Si O Si O O O O O Si O O O Si O O Si O Si O O Si O O O Si O Si O O O O O Si O Si O Hf O Hf O O O O O O O O O Hf Hf Hf Hf O O O O O O O Hf Hf Hf O O O O O Hf Hf O O O O Hf O Hf O O O Hf O Hf Hf O Hf O O Hf O O O O Hf Hf Hf O Hf O O O O O Hf O Hf O O O Mg Mg Mg O Mg Ba O O O O O O Ba Ba O Ba", "tags": "1101001110111000010010110100001001100010000000110111110001011111001110111111111111212121212221121122212222212222121221221212122121211121211112221111111111111111", "positions_angstrom": [[0.946, 3.27, 12.914], [5.757, 7.593, 9.617], [6.332, 1.3, 5.25], [5.942, 4.302, 10.59], [5.314, 8.679, 8.458], [4.929, 1.329, 6.104], [4.578, 1.959, 11.299], [7.604, 4.159, 10.595], [3.775, 4.098, 13.475], [9.841, 3.925, 6.978], [7.384, 2.734, 11.541], [5.611, 10.035, 14.604], [2.579, 3.019, 13.253], [1.359, 10.039, 5.497], [8.41, 9.022, 7.444], [3.289, 8.158, 5.677], [5.456, 6.79, 6.474], [8.541, 5.273, 11.266], [3.045, 9.826, 7.69], [9.927, 9.384, 7.015], [4.516, 6.646, 10.05], [8.284, 3.799, 7.439], [2.286, 1.426, 9.983], [4.037, 4.636, 14.934], [10.483, 0.13, 6.142], [9.296, 9.755, 10.26], [7.74, 1.018, 6.025], [6.879, 6.454, 7.168], [4.402, 2.863, 6.184], [0.426, 1.409, 7.012], [10.092, 0.641, 9.894], [3.821, 6.833, 6.456], [3.861, 0.31, 5.414], [3.509, 5.314, 12.432], [9.951, 7.306, 14.635], [8.003, 7.577, 6.839], [0.567, 2.962, 7.404], [3.082, 6.84, 7.935], [0.726, 1.795, 10.149], [7.867, 2.301, 7.011], [8.279, 9.181, 9.036], [9.19, 0.723, 5.271], [6.716, 6.516, 8.787], [3.444, 5.372, 5.83], [4.472, 10.071, 8.463], [1.948, 3.514, 6.829], [0.089, 9.787, 13.707], [4.278, 10.313, 10.026], [2.856, 9.693, 6.06], [0.898, 4.866, 12.391], [0.455, 2.411, 11.609], [3.477, 5.818, 9.144], [6.368, 8.239, 10.949], [0.058, 8.793, 15.022], [8.104, 3.951, 9.031], [0.556, 2.949, 9.022], [3.469, 4.04, 6.779], [1.516, 8.93, 15.704], [7.447, 10.14, 6.806], [9.313, 9.259, 16.026], [5.732, 3.018, 11.604], [2.651, 0.074, 12.162], [2.11, 5.858, 11.827], [1.778, 7.334, 12.184], [3.98, 4.497, 8.285], [5.157, 0.792, 7.638], [2.193, 5.57, 10.149], [6.32, 10.044, 13.092], [3.418, 0.797, 10.993], [7.414, 4.981, 6.743], [7.161, 8.97, 12.19], [8.252, 10.004, 11.485], [7.508, 6.636, 19.389], [3.808, 7.966, 17.851], [6.057, 3.764, 18.408], [4.135, 3.022, 18.201], [9.319, 7.66, 19.918], [2.408, 0.206, 19.767], [0.626, 2.591, 18.052], [2.3, 2.677, 20.154], [6.623, 3.852, 16.486], [7.869, 4.718, 19.03], [2.371, 9.565, 23.741], [8.0, 5.518, 14.491], [2.369, 2.881, 22.216], [4.016, 1.495, 19.553], [5.868, 8.13, 22.221], [7.668, 0.968, 19.704], [4.119, 6.727, 21.735], [2.671, 5.604, 19.384], [9.37, 9.562, 23.746], [7.619, 9.249, 21.928], [2.368, 1.505, 23.688], [8.157, 7.297, 17.525], [5.674, 0.276, 19.46], [4.121, 0.216, 23.313], [9.521, 9.087, 18.213], [0.599, 1.3, 19.532], [2.37, 6.756, 23.691], [0.619, 9.249, 21.925], [0.622, 6.728, 21.734], [7.81, 7.889, 13.16], [0.619, 3.999, 21.923], [5.869, 2.882, 22.216], [7.62, 0.215, 23.314], [2.367, 4.314, 23.742], [7.618, 6.729, 21.735], [2.435, 8.096, 20.091], [4.118, 1.478, 21.732], [7.62, 5.465, 23.314], [0.622, 1.477, 21.73], [9.37, 2.881, 22.215], [9.456, 10.441, 19.787], [5.871, 4.31, 23.745], [5.914, 2.701, 20.149], [4.119, 5.465, 23.316], [7.621, 1.477, 21.731], [7.866, 7.521, 15.556], [0.62, 5.465, 23.313], [9.37, 6.752, 23.688], [2.35, 9.316, 18.322], [4.12, 3.999, 21.927], [5.967, 7.82, 20.111], [9.37, 8.131, 22.22], [7.613, 9.85, 18.212], [4.123, 9.252, 21.924], [9.37, 1.501, 23.684], [5.335, 3.573, 13.115], [2.371, 8.132, 22.218], [5.997, 0.195, 17.356], [0.62, 0.216, 23.312], [5.988, 6.659, 15.607], [4.176, 6.919, 19.505], [0.252, 5.084, 18.699], [5.869, 9.559, 23.75], [3.883, 0.238, 17.598], [9.37, 4.312, 23.743], [0.631, 10.411, 17.918], [6.22, 4.854, 14.983], [9.27, 2.454, 20.056], [0.851, 6.62, 19.61], [5.871, 1.499, 23.683], [7.62, 3.999, 21.926], [5.867, 6.75, 23.69], [2.034, 3.909, 18.65], [9.062, 6.276, 13.109], [1.24, 9.182, 12.201], [10.383, 8.646, 10.64], [9.499, 3.707, 18.573], [8.706, 1.129, 14.052], [0.763, 7.906, 18.106], [5.578, 5.704, 18.72], [7.124, 1.847, 17.929], [5.758, 0.99, 15.341], [4.127, 9.508, 14.558], [6.591, 9.216, 15.669], [3.394, 7.24, 15.424], [2.456, 0.88, 15.328], [0.097, 2.817, 14.146], [10.142, 6.365, 9.507]]}, "structure_after_r2SCAN": {"cell_angstrom": [10.5, 10.5, 29.0], "elements": "Si Si O O O Si O Si Si O O Si O O Si O O O O O O Si O O Si Si Si Si O O O Si O O O O Si O Si O O O O O Si O O O Si O O Si O Si O O Si O O O Si O Si O O O O O Si O Si O Hf O Hf O O O O O O O O O Hf Hf Hf Hf O O O O O O O Hf Hf Hf O O O O O Hf Hf O O O O Hf O Hf O O O Hf O Hf Hf O Hf O O Hf O O O O Hf Hf Hf O Hf O O O O O Hf O Hf O O O Mg Mg Mg O Mg Ba O O O O O O Ba Ba O Ba", "tags": "1101001110111000010010110100001001100010000000110111110001011111001110111111111111212121212221121122212222212222121221221212122121211121211112221111111111111111", "positions_angstrom": [[0.866, 3.075, 12.901], [5.748, 7.58, 9.615], [6.332, 1.3, 5.25], [5.865, 4.322, 10.525], [5.314, 8.679, 8.458], [4.929, 1.329, 6.104], [4.426, 1.993, 11.091], [7.531, 4.13, 10.559], [3.682, 3.884, 13.41], [9.841, 3.925, 6.978], [7.271, 2.661, 11.36], [5.309, 9.667, 14.363], [2.525, 2.821, 13.063], [1.359, 10.039, 5.497], [8.41, 9.022, 7.444], [3.289, 8.158, 5.677], [5.456, 6.79, 6.474], [8.473, 5.214, 11.263], [3.045, 9.826, 7.69], [9.927, 9.384, 7.015], [4.479, 6.664, 10.046], [8.284, 3.799, 7.439], [2.138, 1.253, 9.909], [3.952, 4.244, 14.91], [10.483, 0.13, 6.142], [9.249, 9.81, 10.255], [7.74, 1.018, 6.025], [6.879, 6.454, 7.168], [4.402, 2.863, 6.184], [0.426, 1.409, 7.012], [9.897, 0.718, 9.764], [3.821, 6.833, 6.456], [3.861, 0.31, 5.414], [3.363, 5.227, 12.533], [10.047, 6.951, 14.468], [8.003, 7.577, 6.839], [0.567, 2.962, 7.404], [3.082, 6.84, 7.935], [0.614, 1.744, 10.103], [7.867, 2.301, 7.011], [8.279, 9.181, 9.036], [9.19, 0.723, 5.271], [6.716, 6.516, 8.787], [3.444, 5.372, 5.83], [4.472, 10.071, 8.463], [1.948, 3.514, 6.829], [0.19, 9.513, 13.76], [4.236, 10.269, 10.02], [2.856, 9.693, 6.06], [0.802, 4.67, 12.348], [0.354, 2.262, 11.59], [3.47, 5.8, 9.146], [6.418, 8.155, 10.927], [-0.051, 8.444, 14.954], [8.104, 3.951, 9.031], [0.556, 2.949, 9.022], [3.469, 4.04, 6.779], [1.343, 8.6, 15.806], [7.447, 10.14, 6.806], [9.073, 8.806, 15.85], [5.644, 2.964, 11.442], [2.605, 0.038, 12.139], [1.997, 5.664, 11.784], [1.51, 7.14, 11.922], [3.98, 4.497, 8.285], [5.157, 0.792, 7.638], [2.219, 5.393, 10.124], [6.169, 9.896, 12.989], [3.318, 0.753, 10.928], [7.414, 4.981, 6.743], [7.164, 8.9, 12.199], [8.24, 9.918, 11.498], [6.981, 6.163, 19.183], [3.348, 7.486, 17.657], [5.574, 3.262, 18.167], [3.711, 2.431, 17.871], [8.816, 7.138, 19.729], [1.871, -0.301, 19.473], [-0.15, 2.08, 17.707], [1.73, 2.165, 19.823], [6.557, 3.505, 16.373], [7.3, 4.244, 18.977], [1.842, 9.021, 23.495], [7.861, 5.313, 14.397], [1.84, 2.337, 21.97], [3.494, 0.978, 19.293], [5.34, 7.586, 21.976], [7.177, 0.443, 19.496], [3.59, 6.182, 21.49], [2.151, 5.063, 19.069], [8.842, 9.017, 23.5], [7.09, 8.704, 21.683], [1.84, 0.961, 23.442], [7.751, 6.876, 17.339], [5.192, -0.212, 19.213], [3.592, -0.329, 23.067], [9.024, 8.551, 18.094], [0.064, 0.783, 19.315], [1.841, 6.211, 23.445], [0.091, 8.704, 21.68], [0.094, 6.183, 21.489], [7.764, 7.768, 13.166], [0.09, 3.454, 21.677], [5.341, 2.338, 21.97], [7.092, -0.33, 23.068], [1.838, 3.769, 23.496], [7.089, 6.184, 21.489], [1.917, 7.542, 19.843], [3.59, 0.933, 21.486], [7.091, 4.921, 23.069], [0.093, 0.932, 21.484], [8.841, 2.336, 21.97], [8.962, 9.911, 19.664], [5.342, 3.765, 23.499], [5.378, 2.215, 19.886], [3.59, 4.921, 23.071], [7.092, 0.932, 21.485], [7.584, 7.24, 15.362], [0.092, 4.92, 23.068], [8.841, 6.208, 23.443], [1.842, 8.801, 18.005], [3.591, 3.455, 21.682], [5.433, 7.298, 19.865], [8.841, 7.586, 21.974], [7.176, 9.406, 17.968], [3.594, 8.707, 21.678], [8.841, 0.956, 23.438], [5.238, 3.444, 12.975], [1.842, 7.587, 21.973], [5.492, -0.277, 17.139], [0.092, -0.329, 23.066], [5.746, 6.328, 15.417], [3.655, 6.375, 19.274], [-0.268, 4.596, 18.435], [5.34, 9.015, 23.504], [3.404, -0.291, 17.383], [8.842, 3.767, 23.497], [0.031, 9.967, 17.703], [6.129, 4.519, 14.871], [8.749, 1.931, 19.837], [0.36, 6.112, 19.385], [5.342, 0.955, 23.437], [7.092, 3.455, 21.68], [5.338, 6.206, 23.445], [1.385, 3.421, 18.356], [9.009, 6.042, 13.066], [1.212, 9.065, 12.159], [10.442, 8.797, 10.563], [8.901, 3.315, 18.51], [9.085, 1.144, 15.748], [0.242, 7.403, 17.891], [5.05, 5.2, 18.395], [6.697, 1.361, 17.679], [5.014, 0.56, 15.215], [3.928, 8.908, 14.125], [6.278, 8.922, 15.486], [3.142, 6.802, 15.274], [2.462, 0.515, 15.003], [0.185, 2.624, 14.235], [10.144, 6.468, 9.688]]}, "run_times": ["melt and quench of 2 cells with the learned potential PET-MAD, 64 runs (160 atoms): 2,010 to 4,848 s each on 4 vCPUs (AMD EPYC, Intel Xeon).", "r²SCAN relaxation, 128 runs (160 atoms): 110 to 1,041 s each on 16 vCPUs (AMD EPYC, Intel Xeon).", "HSE06 single point, 4 runs (160 atoms): 398 to 559 s each on 16 vCPUs (AMD EPYC)."]}